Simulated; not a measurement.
{"formula": "PbWO4", "space_group": "P2_1/c", "property": "orbital make-up of the electronic states", "method": {"name": "r²SCAN, with Löwdin's projections of the states", "program": "our DFT code", "known_error": "In our tests on 61 crystals, our DFT code and VASP agreed within 0.05 eV on a centre and 1 point on a share nine times in ten, but another choice of orbitals often changes a share by 10 to 60% of itself, and typically moves a centre by 0.1 eV, or by 0.3 for an early metal's d and 0.7 for a metal's p."}, "notes": ["Our DFT code projects the states on free atoms' orbitals, made orthogonal by Löwdin's method, and our own script averages over energy, so counts and shares are approximate.", "A shell's centre is the mean energy of the middle 80% of its filled states, over all its element's atoms, and its marks are the means around their 10% and 90% points. Its count includes its share of the bonds, so a formally empty shell has one too.", "What a shell has below the lowest energy that is counted, as in the 2s bands of N, O and F, is left out, so its count can be short.", "Energies are from the valence-band top, and states are counted down to −12 eV, or −17 for Pb 6s. A shell may have gaps between its marks, so its centre is a mean and needn't be a level. Weight in a distant band can pull a mark far out, and the centre too.", "The shares of the highest filled and the lowest empty state are means over any states that are degenerate with them. Those within 0.3 eV can differ, since a flatter band nearby can outweigh that state.", "The rest of the states lies in shells that aren't named, such as most elements' outer s, or in no orbital, as between the atoms. Most metals' empty p shells aren't projected on, so their neighbours' counts and shares take in part of that weight.", "These states are calculated without spin–orbit coupling, which would split Pb 6p and W 5d.", "The remaining notes are on the crystal's structure and ground state.", "In a wide-gap oxide of Ti, V, Nb, Ta, Mo or W, the gap in r²SCAN is typically 0 to 15% below the measured edge of absorption, by our tests.", "With spin–orbit coupling a gap in r²SCAN is usually too narrow, so it needn't be nearer the real one than the gap without."], "caution": "The crystal's structure or ground state is in some doubt; see the notes after the results.", "values": {"filled_shells": {"Pb 6s": {"electrons_per_atom": 1.9, "centre_eV": -5.21, "lower_mark_eV": -7.3, "upper_mark_eV": -0.7}, "Pb 6p": {"electrons_per_atom": 0.8, "centre_eV": -3.32, "lower_mark_eV": -5.5, "upper_mark_eV": -1.0}, "W 5d": {"electrons_per_atom": 3.1, "centre_eV": -4.25, "lower_mark_eV": -5.9, "upper_mark_eV": -2.4}, "O 2p": {"electrons_per_atom": 4.8, "centre_eV": -2.61, "lower_mark_eV": -5.3, "upper_mark_eV": -0.8}}, "shares_within_0.3_eV_of_the_valence_band_top_percent": {"O 2p": 80, "Pb 6s": 15, "W 5d": 2, "Pb 6p": 1, "the rest": 2}, "shares_within_0.3_eV_of_the_conduction_band_bottom_percent": {"W 5d": 59, "O 2p": 19, "Pb 6p": 17, "the rest": 4}, "shares_of_the_highest_filled_state_percent": {"O 2p": 79, "Pb 6s": 15, "Pb 6p": 2, "W 5d": 1, "the rest": 2}, "shares_of_the_lowest_empty_state_percent": {"W 5d": 59, "Pb 6p": 19, "O 2p": 19, "the rest": 3}}, "structure": {"cell": {"a": 7.368, "b": 7.1, "c": 14.687, "beta": 118.26}, "sites": [["Pb", "4e", 0.0047, 0.1915, 0.3518], ["Pb", "4e", 0.4681, 0.0713, 0.8433], ["W", "4e", 0.0071, 0.6577, 0.4162], ["W", "4e", 0.4252, 0.0523, 0.5827], ["O", "4e", 0.1411, 0.5734, 0.577], ["O", "4e", 0.1678, 0.2582, 0.7104], ["O", "4e", 0.1708, 0.6383, 0.9684], ["O", "4e", 0.1656, 0.5065, 0.3837], ["O", "4e", 0.1985, 0.216, 0.5349], ["O", "4e", 0.3821, 0.7069, 0.8346], ["O", "4e", 0.3848, 0.5808, 0.1759], ["O", "4e", 0.4108, 0.132, 0.4407]], "relaxed_in": "r²SCAN", "starting_structure": "a calculated one from the Materials Project"}, "ground_state": {"method": "r²SCAN", "program": "our DFT code", "energy_above_hull_meV_per_atom": 23, "magnetic_order": "none"}, "notes_on_the_results": {"notes": ["The remaining notes are on the crystal's structure and ground state.", "The crystal lies 23 meV per atom above another structure of this formula, a measured one (COD 9009813) in space group I4_1/a.", "The ground state's band edges weren't searched for again with spin–orbit coupling, so its gap with that may be too wide."]}, "run_times": {"this_property": ["Our DFT code, r²SCAN single point with density of states (48 atoms, 48 k-points, 320-point k-mesh for the density of states): 4.4 min on 16 vCPUs (Intel Xeon)."]}}